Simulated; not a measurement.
{"formula": "C8H18N8O4S2", "space_group": "P2_1/c", "property": "refractive index and optical absorption", "method": {"name": "r²SCAN+rVV10 by independent particles, moved to HSE06's gap, without excitons, local fields, phonons or spin–orbit coupling", "program": "dft", "known_error": "In our tests on three crystals of molecules or rare-gas atoms the refractive index was 6 to 9% too high, partly because their relaxed cells are denser than the measured ones."}, "notes": ["Local fields, which are strong in a molecule or a molecular ion, would lower the index most along its bonds, and can halve the birefringence, though they hardly changed a carbonate's.", "The onsets rest on HSE06's gap, which is too narrow in such crystals, and leave out excitons, which lower a real edge and so take back much of that error, or reverse it. In our two tests, that gap lay 0.3 and 0.4 eV above the measured edge of absorption.", "Coordinates of k are in the reciprocal axes of the conventional cell.", "The remaining notes are on the crystal's structure and ground state.", "In a crystal of molecules, the gap in r²SCAN+rVV10 was typically 35 to 45% narrower than by G₀W₀ in our tests."], "values": {"refractive_index_at_long_wavelengths": 1.73, "electronic_permittivity": 3.01, "refractive_index_at_589_nm": 1.77, "refractive_index_at_589_nm_by_polarisation": {"at 42° from c": 1.67, "along b": 1.7, "at 24° from a": 1.94}, "birefringence_at_long_wavelengths": 0.24, "birefringence_at_589_nm": 0.27, "abbe_number": 27, "onset_of_direct_absorption_at_1_per_μm_eV": 4.46, "onset_above_band_gap_eV": 0.07, "onset_of_direct_absorption_at_10_per_μm_eV": 4.51, "direct_absorption_at_589_nm_per_μm": 0, "efficiency_of_an_ideal_solar_cell_0.5_μm_thick_by_direct_absorption_percent": 0.0}, "structure": {"cell": {"a": 13.257, "b": 5.18, "c": 11.373, "beta": 108.39}, "sites": [["C", "4e", 0.053, 0.0487, 0.4971], ["C", "4e", 0.095, 0.2162, 0.0763], ["C", "4e", 0.232, 0.6306, 0.3028], ["C", "4e", 0.3561, 0.2133, 0.9175], ["H", "4e", 0.048, 0.098, 0.4018], ["H", "4e", 0.0885, 0.6556, 0.3367], ["H", "4e", 0.1137, 0.6022, 0.0255], ["H", "4e", 0.1068, 0.6222, 0.7297], ["H", "4e", 0.2203, 0.0898, 0.9461], ["H", "4e", 0.2598, 0.6243, 0.6788], ["H", "4e", 0.3098, 0.1501, 0.5602], ["H", "4e", 0.3649, 0.6544, 0.2544], ["H", "4e", 0.4269, 0.0144, 0.5472], ["O", "4e", 0.0423, 0.119, 0.1394], ["O", "4e", 0.1845, 0.1279, 0.0756], ["N", "4e", 0.1371, 0.726, 0.2903], ["N", "4e", 0.2662, 0.0623, 0.8879], ["N", "4e", 0.2894, 0.7208, 0.2357], ["N", "4e", 0.3616, 0.1277, 0.5112], ["S", "4e", 0.4477, 0.2081, 0.8435]], "relaxed_in": "r²SCAN+rVV10", "starting_structure": "a measured one from the Crystallography Open Database"}, "ground_state": {"method": "r²SCAN+rVV10", "program": "dft", "energy_above_hull_meV_per_atom": 70, "magnetic_order": "none"}, "notes_on_the_results": {"notes": ["Every transition is moved up by 0.79 eV, which makes the least direct gap 4.46 eV, as in HSE06. The band gap in HSE06 is 4.40 eV, and without phonons nothing is absorbed between the two.", "The transition across r²SCAN+rVV10's least direct gap, at the zone-boundary point k = (0.5, 0, 0), is forbidden or nearly so: its Kane energy 2|p|²/m is under 0.01 eV. The first transition at that point whose mean Kane energy is 1 eV or more lies 0.16 eV higher. But absorption is strong just above that gap, so the transition across the least direct gap doesn't describe the edge.", "Some polarisation reaches 1 per μm at 4.46 eV, and at 4.59 eV all of them do, a spread of 0.13 eV. The first polarisation lies at 35° from a and the last at 51° from a, 87° apart.", "Up to 11 eV, the mean ε₂, smoothed by 0.1 eV, has peaks of 2.2 at 5.1 eV, 3.1 at 6.0 eV, 3.3 at 7.7 eV and 2.1 at 8.9 eV."]}, "run_times": {"this_property": ["HSE06 single point with band energies (80 atoms, 12 k-points, bands at 9 k-points): 52 s on 32 vCPUs (Intel Xeon).", "r²SCAN+rVV10 single point with independent-particle optics (80 atoms, 24 k-points, 12-point k-mesh for the optics, 311 bands, k·p interpolation between the k-points): 34 s on 16 vCPUs (AMD EPYC).", "r²SCAN+rVV10 single point with independent-particle optics (80 atoms, 24 k-points, 1 k-point for the optics, 118 empty bands): 37 s on 16 vCPUs (AMD EPYC).", "Together these used 47 vCPU-minutes."]}}